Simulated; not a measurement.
{"formula": "ScTaCo2Sb2", "space_group": "Pmn2_1", "property": "Seebeck coefficient against doping and temperature", "of": {"carriers": "electrons"}, "method": {"name": "Boltzmann equation at a constant relaxation time, on HSE06's bands with spin–orbit coupling, as our own script fitted them to its levels and r²SCAN's", "program": "The DFT code and BoltzTraP2 26.3.1", "known_error": "In our tests on 16 doped crystals with gaps under 1 eV in r²SCAN, it missed 66 measured coefficients by 20 μV/K in the median, and nine in ten by under 70. Our checks add no k-points between the lines that a note describes, so a value can occasionally be off by several times what they show, above all where many bands cross near an edge, as in a supercell."}, "notes": ["In an intermetallic compound of a transition metal, HSE06 can make the gap far too wide.", "Each mass is that of one parabolic band with as many electrons and the same conductivity or Seebeck coefficient. Those are of the electrons alone, and count the undoped crystal's own among them.", "The values without an axis are for grains of all orientations side by side.", "While one sign of carrier conducts, the coefficient depends on how the relaxation time changes with energy, and not on its length. The second set of values has scattering in proportion to the density of states, which in doped crystals missed measurements by more, nearly always falling short, and sometimes had the wrong sign.", "Doping only moves the Fermi level in the static crystal's bands, which is crude at 10²¹ per cm³. Phonon drag and polarons are left out, and whether the crystal can be so doped or so heated isn't calculated.", "The remaining notes are on the crystal's structure and ground state.", "r²SCAN puts the magnetic metals Cr, Fe and Co too low in energy beside many of their compounds, so one that has been made can seem unstable, most of all where that element is among its competing phases."], "caution": "Some of these results are doubtful; see the notes after them.", "structure": {"cell": {"a": 4.22, "b": 8.455, "c": 5.975}, "sites": [["Sc", "2a", 0, 0.1231, 0], ["Ta", "2a", 0, 0.6246, 0.0157], ["Co", "2a", 0, 0.3862, 0.2725], ["Co", "2a", 0, 0.8601, 0.2434], ["Sb", "2a", 0, 0.1241, 0.4999], ["Sb", "2a", 0, 0.6277, 0.5176]], "relaxed_in": "r²SCAN", "starting_structure": "a calculated one from the Open Quantum Materials Database"}, "values": {"net_doping_per_cm3": [1e+18, 1e+19, 1e+20, 1e+21], "seebeck_coefficient_microvolt_per_K": {"300 K": [-588, -393, -217, -79], "600 K": [-704, -506, -312, -136], "900 K": [-720, -558, -361, -172]}, "seebeck_coefficient_with_scattering_by_density_of_states_microvolt_per_K": {"300 K": [-490, -295, -128, -53], "600 K": [-619, -422, -236, -97], "900 K": [-630, -492, -300, -133]}, "seebeck_coefficient_by_axis_microvolt_per_K": {"a": {"300 K": [-596, -401, -227, -87], "600 K": [-718, -520, -325, -144], "900 K": [-701, -567, -370, -178]}, "b": {"300 K": [-595, -400, -225, -74], "600 K": [-705, -507, -311, -129], "900 K": [-738, -552, -355, -164]}, "c": {"300 K": [-581, -385, -206, -76], "600 K": [-695, -497, -304, -132], "900 K": [-726, -554, -357, -173]}}, "conductivity_over_relaxation_time_1e18_per_ohm_m_s": {"300 K": [0.023, 0.23, 2.3, 23], "600 K": [0.023, 0.23, 2.3, 22], "900 K": [0.023, 0.22, 2.2, 22]}, "conductivity_over_relaxation_time_by_axis_1e18_per_ohm_m_s": {"a": {"300 K": [0.019, 0.19, 2.0, 23], "600 K": [0.021, 0.21, 2.1, 23], "900 K": [0.023, 0.22, 2.2, 22]}, "b": {"300 K": [0.015, 0.15, 1.5, 16], "600 K": [0.015, 0.15, 1.5, 15], "900 K": [0.015, 0.15, 1.5, 14]}, "c": {"300 K": [0.034, 0.34, 3.4, 31], "600 K": [0.032, 0.32, 3.2, 29], "900 K": [0.031, 0.3, 3.0, 28]}}, "undoped_seebeck_coefficient_microvolt_per_K": {"600 K": 47, "900 K": -47}, "undoped_seebeck_coefficient_with_scattering_by_density_of_states_microvolt_per_K": {"600 K": 413, "900 K": 200}, "undoped_seebeck_coefficient_by_axis_microvolt_per_K": {"a": {"600 K": 460, "900 K": 219}, "b": {"600 K": -925, "900 K": -492}, "c": {"600 K": -169, "900 K": -200}}, "undoped_conductivity_over_relaxation_time_1e18_per_ohm_m_s": {"600 K": 6.6e-05, "900 K": 0.0063}, "undoped_conductivity_over_relaxation_time_by_axis_1e18_per_ohm_m_s": {"a": {"600 K": 9.7e-05, "900 K": 0.0088}, "b": {"600 K": 2.4e-05, "900 K": 0.0028}, "c": {"600 K": 7.7e-05, "900 K": 0.0073}}, "undoped_carriers_of_each_sign_per_cm3": {"600 K": 1300000000000000.0, "900 K": 1.5e+17}, "fermi_level_above_the_conduction_band_bottom_eV": {"300 K": [-0.1, -0.04, 0.03, 0.16], "600 K": [-0.27, -0.15, -0.03, 0.14], "900 K": [-0.47, -0.29, -0.1, 0.11]}, "conductivity_mass_in_electron_masses": {"300 K": [1.2, 1.2, 1.2, 1.2], "600 K": [1.2, 1.2, 1.2, 1.3], "900 K": [1.3, 1.3, 1.3, 1.3]}, "seebeck_mass_in_electron_masses": {"300 K": [2.1, 2.1, 2.4, 2.7], "600 K": [2.6, 2.6, 2.6, 2.6], "900 K": [2.6, 2.6, 2.6, 2.5]}, "highest_power_factor_over_relaxation_time_1e10_W_per_m_K2_s": {"300 K": 16, "600 K": 41, "900 K": 64}, "doping_at_that_power_factor_per_cm3": {"300 K": 5e+20, "600 K": 9e+20, "900 K": 1e+21}, "seebeck_coefficient_at_that_power_factor_microvolt_per_K": {"300 K": -115, "600 K": -144, "900 K": -172}, "gap_of_these_bands_eV": 1.21}, "ground_state": {"method": "r²SCAN", "program": "dft", "energy_above_hull_meV_per_atom": 10, "magnetic_order": "none"}, "notes_on_the_results": {"notes": ["The bands are r²SCAN's, corrected by a fit to HSE06's own levels at 51 k-points. Near the edges the fit misses a point that is left out of it by about 11 meV, on average.", "The bands have a gap of 1.21 eV, against a gap of 0.95 eV in r²SCAN with spin–orbit coupling.", "Within 0.3 eV of their bottom, the conduction bands have minima at the zone-boundary point k = (0.5, 0, 0) (one valley), at the zone-boundary point k = (0.5, 0, 0) (one valley, 0.05 eV higher), at Γ (one valley, 0.07 eV higher), at a point near k = (0.3, 0.5, 0) (2 valleys, in one spin–orbit branch, 0.26 eV higher) and further off at other points. Here k is in the reciprocal axes of the conventional cell. Valleys with a barrier of under 15 meV between them count as one. Where the coupling parts the spins, a valley that is named for a point may lie beside it. Where two bands cross, the interpolation can make the crossing look like a valley.", "The sums count the calculated bands' states within 1.2 eV of the band edges, with BoltzTraP2's limit on the Fermi function's argument (fd._FD_XMAX) set to 60. For the second set, our script finds the mean squared velocity at each energy in bins of 0.005 meV, on up to eight randomly shifted k-meshes.", "BoltzTraP2 interpolated the bands from 541 k-points that symmetry leaves distinct, and misses further points near the edges by about 1 meV. The crystal's lattice planes lie up to 8.5 Å apart, so each k-point near a band edge was put on a line of 16 across the zone, at right angles to those planes. As a check, the sums were repeated with lines of half as many, and with a Fourier series that is smoother from one line to the next, each time with other random shifts. That changes the given tables of Seebeck coefficients and conductivities by 2% or less, with a coefficient's size taken as at least 86 μV/K and at most 500.", "The undoped crystal's own electrons and holes change the coefficient by 10 μV/K or more up to 10¹⁸ per cm³ at 900 K, and the second set's often at heavier doping and lower temperature too. Those values hang on the gap, and on giving electrons and holes the same relaxation time.", "The undoped values hang on the gap, and the coefficient above all on the assumption that electrons and holes have the same relaxation time. At 900 K the two sets disagree even in its sign, so the bands alone don't settle it. At 600 K they hold only for a perfect crystal, since a real one's defects can outnumber so few carriers. At 300 K so few carriers cross the gap that they aren't given.", "The highest power factor is sought among the dopings of 10¹⁷ to 10²¹ per cm³ that give the coefficient the carriers' own sign, and leave the Fermi level within 0.5 eV of the gap. At 900 K it is still rising at one of those limits.", "The remaining notes are on the crystal's structure and ground state.", "The crystal lies 10 meV per atom above another structure of this formula, one from our own calculations in space group I-42d.", "Without spin–orbit coupling, a narrow gap in r²SCAN of a compound of Sb, Te, Hg or Tl can be too wide as well as too narrow."]}, "run_times": {"this_property": ["r²SCAN+SOC single point with band energies, 7 runs (12 atoms, 48 k-points): from 12 s (bands at 9 k-points) to 76 s (bands at 45 k-points) on 16 vCPUs, summing to 5.2 min.", "Gaussian-process model of a hybrid's correction to the bands, 4 runs: 2 to 3 s each on 4 vCPUs (AMD EPYC), summing to 10 s.", "HSE06+SOC single point with band energies, 4 runs (12 atoms, 16 k-points, light settings): from 3.2 min (bands at 12 k-points) to 7.6 min (bands at 9 k-points) on 16 vCPUs, summing to 24 min.", "r²SCAN+SOC single point with band energies, 4 runs (12 atoms, 48 k-points): from 1.7 min to 2.0 min (both of those: bands at 78 k-points) on 16 vCPUs (Intel Xeon), summing to 7.5 min.", "BoltzTraP2, band interpolation and Boltzmann transport, 3 runs (12 atoms, 28 bands): from 32 s (541 irreducible k-points) to 39 s (352 irreducible k-points) on 4 vCPUs, summing to 1.8 min.", "BoltzTraP2, band interpolation and search for valleys (12 atoms, 28 bands, 236 irreducible k-points): 3 s on 4 vCPUs (Intel Xeon).", "Together these used 10 vCPU-hours."]}}